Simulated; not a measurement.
{"formula": "C7H12Cl2O", "space_group": "P-1", "property": "Bader charges", "method": {"name": "r²SCAN+rVV10, with Bader's analysis of the density", "program": "our DFT code", "known_error": "In our tests on over 100 crystals, our DFT code's and VASP's mean charges of an element differed by 0.01 e in the median, and by about 0.3 e at most, in perchlorates, where our DFT code's match a calculation with all the electrons."}, "notes": ["Sites are numbered by element in the order of the structure's list, and are given only where an element's atoms differ by 0.05 e or more.", "A Bader charge is not an oxidation state: in a salt it's usually smaller, and in an alloy it also counts how the atoms share the space.", "Our own script averages the atoms' charges, and gives any maximum of the density on a bond between two like atoms of a non-metal or metalloid to those atoms.", "The remaining notes are on the crystal's structure and ground state.", "In a crystal of molecules, the gap in r²SCAN+rVV10 was typically 35 to 45% narrower than by G₀W₀ in our tests."], "structure": {"cell": {"a": 6.151, "b": 7.404, "c": 10.18, "alpha": 102.04, "beta": 104.83, "gamma": 98.63}, "sites": [["C", "2i", 0.0411, 0.1335, 0.3225], ["C", "2i", 0.099, 0.9279, 0.8336], ["C", "2i", 0.0938, 0.7749, 0.5861], ["C", "2i", 0.3352, 0.0442, 0.8587], ["C", "2i", 0.2865, 0.5177, 0.1565], ["C", "2i", 0.3223, 0.9068, 0.6076], ["C", "2i", 0.4676, 0.9674, 0.7627], ["H", "2i", 0.0108, 1.0075, 0.8981], ["H", "2i", -0.0075, 0.7369, 0.4752], ["H", "2i", 0.0868, 0.0084, 0.3547], ["H", "2i", 0.1271, 0.8017, 0.8708], ["H", "2i", 0.1251, 0.643, 0.6123], ["H", "2i", 0.2028, 0.2304, 0.3363], ["H", "2i", 0.2409, 0.3676, 0.1045], ["H", "2i", 0.2904, 0.0336, 0.5733], ["H", "2i", 0.3506, 0.6024, 0.0936], ["H", "2i", 0.4202, 0.8391, 0.5435], ["H", "2i", 0.374, 0.9294, 0.2189], ["H", "2i", 0.5154, 0.8424, 0.7945], ["O", "2i", 0.4156, 0.1896, 0.9533], ["Cl", "2i", 0.0376, 0.591, 0.1882], ["Cl", "2i", 0.4887, 0.4447, 0.6839]], "relaxed_in": "r²SCAN+rVV10", "starting_structure": "a measured one from the Crystallography Open Database"}, "values": {"mean_charges_e": {"C": 0.17, "H": 0.04, "O": -1.22, "Cl": -0.26}, "charges_of_unlike_sites_e": {"C1": 0.02, "C2": -0.03, "C3": 0.02, "C4": 1.0, "C5": 0.19, "C6": 0.02, "C7": -0.03, "H1": 0.03, "H2": 0.01, "H3": 0.0, "H4": 0.05, "H5": 0.01, "H6": 0.01, "H7": 0.15, "H8": 0.0, "H9": 0.18, "H10": 0.02, "H11": 0.03, "H12": 0.05}, "mean_basin_volumes_Å3": {"C": 8.2, "H": 6.4, "O": 18.2, "Cl": 30.4}}, "ground_state": {"method": "r²SCAN+rVV10", "program": "our DFT code", "energy_above_hull_meV_per_atom": 129, "magnetic_order": "none"}, "notes_on_the_results": {"notes": ["The remaining notes are on the crystal's structure and ground state.", "Its volume ends 8% smaller than in the measured structure from which it began. The calculation leaves out thermal and zero-point expansion."]}, "run_times": {"this_property": ["Our DFT code, r²SCAN+rVV10 single point with Bader charges (44 atoms, 112 k-points): 35 s on 16 vCPUs (AMD EPYC)."]}}